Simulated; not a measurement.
{"formula": "BaSiO3", "space_group": "P-1", "property": "relaxed structure and formation energy", "method": {"name": "r²SCAN", "program": "dft", "known_error": "On oxides and halides in our tests, it missed measured formation enthalpies by 0.07 eV per atom and volumes by 1% on average. Its competing phases and elements may have used any of our builds. Put on one zero, their energies agreed within 0.13 meV per atom in nine of ten, but about one magnetic run in fifty ended in another state."}, "notes": ["A learned potential took the relaxation's first steps, and DFT finished it. No distortion of lower symmetry was looked for, except any that an order of spins or orbitals brings, so the crystal may be unstable against one.", "The hull is built from a list of measured and predicted phases of these elements, in the same method. Most of those were relaxed by a learned potential and then loosely by DFT, which in a few left the potential's cell as it was.", "A label such as Ba1 counts that element's sites, in the structure's order.", "The formation energy is relative to bcc Ba, diamond Si and O₂ molecules.", "The gap in r²SCAN is typically 20 to 30% too narrow, by our tests."], "caution": "Some of these results are doubtful; see the notes after them.", "values": {"formation_energy_eV_per_atom": -3.215, "energy_above_hull_meV_per_atom": 28, "cohesive_energy_eV_per_atom": 6.26, "band_gap_eV": 4.93, "gap_is_direct": true, "least_direct_gap_eV": 4.93, "density_g_per_cm3": 4.37, "volume_Å3_per_atom": 16.23, "magnetic_order": "none", "dimensions_of_bonding": 3, "is_polar": false, "nearest_neighbours_Å": {"Si–O": 1.6, "Ba–O": 2.59}, "neighbours": {"Ba1": "6 O at 2.59 to 2.85 Å [BaO₆ octahedron, uneven bonds, angles 82 to 103°; 1 more O at 3.38 Å]", "Ba2": "8 O at 2.64 to 3.21 Å [2 more O at 3.51 Å]", "Ba3": "7 O (6 at 2.66 to 2.89 and 1 at 3.39 Å) and 3 Si (1 at 3.36, 1 at 3.40 and 1 at 3.50 Å) [1 more O at 3.88 Å]", "Si1, Si2 and Si3": "4 O at 1.60 to 1.69 Å [SiO₄ tetrahedron, angles 101 to 117°]", "O1, O2, O3, O5, O6 and O8": "1 Si at 1.60 to 1.61 Å and 3 Ba at 2.59 to 2.89 Å", "O4 and O9": "2 Si at 1.66 to 1.69 Å (127° apart) and 1 Ba at 2.96 to 3.21 Å", "O7": "2 Si at 1.67 Å (126° apart) and 2 Ba at 3.38 and 3.39 Å"}, "shortest_distances_of_other_pairs_Å": {"Si–Si": 2.99, "Ba–Ba": 3.92}, "lowest_mixture_of_other_formulas": [{"formula": "Ba2Si3O8", "space_group": "P2_1/c", "share_of_atoms": 0.65, "formation_energy_eV_per_atom": -3.201, "structure_is_from": "the Materials Project"}, {"formula": "Ba2SiO4", "space_group": "Pnma", "share_of_atoms": 0.35, "formation_energy_eV_per_atom": -3.263, "structure_is_from": "the Materials Project"}], "energy_above_that_mixture_meV_per_atom": 8}, "measured": ["Measured on BaSiO3 (P212121): density 4.4 g/cm³ (given as specific gravity).", "Measured on BaSiO3 (P212121): density 4.4 g/cm³.", "Measured on BaSiO3 (P212121): formation enthalpy -1623.6 kJ/mol (298 K).", "Measured on BaSiO3 (P212121): formation enthalpy -1618 kJ/mol (298 K).", "Measured on BaSiO3 (P212121): formation enthalpy -389.18 kcal/mol (298 K)."], "structure": {"cell": {"a": 7.253, "b": 7.297, "c": 10.148, "alpha": 83.79, "beta": 69.52, "gamma": 75.51}, "sites": [["Ba", "2i", 0.1025, 0.4141, 0.1566], ["Ba", "2i", 0.249, 0.2607, 0.5067], ["Ba", "2i", 0.2701, 0.9133, 0.8454], ["Si", "2i", 0.1717, 0.8742, 0.2087], ["Si", "2i", 0.2662, 0.7685, 0.4748], ["Si", "2i", 0.4858, 0.4521, 0.7877], ["O", "2i", 0.0119, 0.2256, 0.7693], ["O", "2i", 0.107, 0.6405, 0.5521], ["O", "2i", 0.147, 0.057, 0.107], ["O", "2i", 0.185, 0.9243, 0.3603], ["O", "2i", 0.2523, 0.5188, 0.8811], ["O", "2i", 0.3312, 0.8799, 0.5727], ["O", "2i", 0.3916, 0.7233, 0.1322], ["O", "2i", 0.4081, 0.3708, 0.2422], ["O", "2i", 0.4819, 0.6391, 0.3644]], "relaxed_in": "r²SCAN", "before_relaxation": {"source": "a calculated one from the Alexandria database", "space_group": "P-1", "cell": {"a": 7.344, "b": 7.391, "c": 10.308, "alpha": 83.82, "beta": 69.22, "gamma": 75.36}, "sites": [["Ba", "2i", 0.1076, 0.4113, 0.1545], ["Ba", "2i", 0.2486, 0.2634, 0.5076], ["Ba", "2i", 0.2652, 0.9134, 0.8435], ["Si", "2i", 0.1745, 0.8707, 0.2073], ["Si", "2i", 0.2665, 0.7694, 0.4724], ["Si", "2i", 0.4841, 0.4542, 0.7877], ["O", "2i", 0.009, 0.229, 0.7693], ["O", "2i", 0.1068, 0.6434, 0.5523], ["O", "2i", 0.1495, 0.0528, 0.1058], ["O", "2i", 0.1869, 0.9232, 0.3578], ["O", "2i", 0.2498, 0.5212, 0.8807], ["O", "2i", 0.3319, 0.8818, 0.5687], ["O", "2i", 0.3951, 0.7199, 0.1314], ["O", "2i", 0.4098, 0.3692, 0.2427], ["O", "2i", 0.483, 0.6382, 0.3634]]}}, "notes_on_the_results": {"notes": ["Through its 6 O, Ba1 shares edges with 4 Ba, and corners with 4 Ba (Ba–O–Ba 112 to 132°) and 6 Si. Through its 8 O, Ba2 shares edges with 6 Ba and 2 Si, and corners with 6 Si. Through its 7 O, Ba3 shares edges with 4 Ba and 3 Si, and corners with 4 Ba and 2 Si. Through their 4 O, Si1 and Si2 each share edges with 2 Ba, and corners with 4 Ba and 2 Si (Si–O–Si 126 to 127°). Through its 4 O, Si3 shares an edge with 1 Ba, and corners with 6 Ba and 2 Si (Si–O–Si 126 to 127°).", "The crystal lies 28 meV per atom above another structure of this formula, one from the Materials Project in space group C2/c. That structure has a formation energy of −3.243 eV per atom and 17.1 Å³ per atom, and is listed with 30 atoms in its primitive cell. On its own mesh of k-points, that structure's gap is 5.2 eV in r²SCAN.", "Another structure of this formula, one from the Materials Project in space group P2_12_12_1, lies 13 meV per atom below the crystal.", "No moments survive from a start with parallel spins.", "The band gap is direct, at Γ. The valence bands are as high at a point near k = (0.16, −0.14, 0.31), to within 0.01 eV. Here k is in the reciprocal axes of the conventional cell."]}, "run_times": {"relaxation_and_ground_state": ["The learned potential PET-MAD, first guess at the structure, which DFT may not use (30 atoms): 16 s on 4 vCPUs (AMD EPYC).", "r²SCAN single point, 2 runs (30 atoms): 13 s (24 k-points, spin-polarised) and 21 s (90 k-points) on 16 vCPUs (AMD EPYC).", "r²SCAN relaxation (30 atoms, 24 k-points, 6 steps): 18 s on 16 vCPUs (AMD EPYC).", "r²SCAN single point with band energies, 2 runs (30 atoms, 24 k-points): 16 s (bands at 23 k-points) and 32 s (bands at 91 k-points) on 16 vCPUs (AMD EPYC).", "Together these used 28 vCPU-minutes."]}}